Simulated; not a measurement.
{"formula": "NaAcBe2H8", "space_group": "P-3", "property": "refractive index and optical absorption", "method": {"name": "r²SCAN by independent particles, moved to HSE06's gap, without excitons, local fields, phonons or spin–orbit coupling", "program": "dft", "known_error": "In our tests on 54 crystals with direct gaps over 1.2 eV, it missed the refractive index measured below the gap by 3% on average, while Abbe numbers were about a quarter too high, and absorption near the edge was often only half the measured."}, "notes": ["The remaining notes are on the crystal's structure and ground state.", "The gap in r²SCAN is typically 20 to 30% too narrow, by our tests.", "With spin–orbit coupling a gap in r²SCAN is usually too narrow, so it needn't be nearer the real one than the gap without."], "caution": "Some of these results are doubtful; see the notes after them.", "structure": {"cell": {"a": 4.667, "c": 7.432}, "sites": [["Na", "1a", 0, 0, 0], ["Ac", "1b", 0, 0, 0.5], ["Be", "2d", "1/3", "2/3", 0.2709], ["H", "2d", "1/3", "2/3", 0.4716], ["H", "6g", 0.0687, 0.3493, 0.2274]], "relaxed_in": "r²SCAN", "starting_structure": "a calculated one from the Alexandria database"}, "values": {"refractive_index_at_long_wavelengths": 1.82, "electronic_permittivity": 3.3, "refractive_index_at_589_nm": 1.86, "refractive_index_at_589_nm_by_polarisation": {"across c": 1.87, "along c": 1.85}, "birefringence_at_long_wavelengths": 0.016, "birefringence_at_589_nm": 0.022, "abbe_number": 25, "onset_of_direct_absorption_at_1_per_μm_eV": 5.01, "onset_above_band_gap_eV": 0.04, "onset_of_direct_absorption_at_10_per_μm_eV": 5.19, "direct_absorption_at_589_nm_per_μm": 0, "efficiency_of_an_ideal_solar_cell_0.5_μm_thick_by_direct_absorption_percent": 0.0}, "ground_state": {"method": "r²SCAN", "program": "dft", "energy_above_hull_meV_per_atom": 15, "magnetic_order": "none"}, "notes_on_the_results": {"notes": ["Every transition is moved up by 0.61 eV, which makes the least direct gap 5.01 eV, as in HSE06. The band gap in HSE06 is 4.97 eV, and without phonons nothing is absorbed between the two.", "The transition across r²SCAN's least direct gap, at A, is allowed: its Kane energy 2|p|²/m is 1.13 eV, as a mean over polarisations (1.4 across c and 0.57 along c). Several states lie at each end, and the Kane energy is summed over those at one end.", "Up to 12 eV, the mean ε₂, smoothed by 0.1 eV, has peaks of 4.5 at 6.2 eV and 5.5 at 8.2 eV.", "Spin–orbit coupling, which is left out, narrows the least direct gap by 0.12 eV, and may move the onsets by as much.", "The onsets share the error of HSE06's gap. In our tests on crystals other than halides to which it gave 4 to 6 eV, HSE06 missed 14 measured band gaps by 0.4 eV on average, nearly always too narrow, and 28 edges of absorption by as much, either way."]}, "run_times": {"this_property": ["HSE06 single point with band energies (12 atoms, 48 k-points, bands at 4 k-points): 12 s on 16 vCPUs (AMD EPYC).", "r²SCAN single point with independent-particle optics, 2 runs (12 atoms, 150 k-points): 14 s (1 k-point for the optics, 32 empty bands) and 25 min (45 empty bands, k·p interpolation between the k-points) on 4 vCPUs (Intel Xeon).", "Together these used 1.7 vCPU-hours."]}}